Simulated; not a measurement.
{"formula": "SrBiCoRuO6", "space_group": "Pc", "property": "altermagnetism and spin splitting", "method": {"name": "r²SCAN+U (U = 2.3 eV on Co)", "program": "dft", "known_error": "Its classing of a given order agreed with a second analysis for all 137 antiferromagnets in our tests, so it is as sure as the calculated order and structure."}, "notes": ["The values leave out spin–orbit coupling.", "The remaining notes are on the crystal's structure and ground state.", "The magnetic orders were compared without spin–orbit coupling, which is strong on Ru, and can change which is lowest.", "r²SCAN+U can choose the wrong magnetic order, or give one to a crystal that really has none."], "caution": "The crystal's structure or ground state is in some doubt; see the notes after the results.", "values": {"is_altermagnet": false, "largest_spin_moment_within_a_sphere_μB": 2.59, "best_other_order_less_best_altermagnet_meV_per_magnetic_atom": -7.1}, "structure": {"cell": {"a": 5.488, "b": 5.705, "c": 9.631, "beta": 124.61}, "sites": [["Sr", "2a", 0, 0.2108, 0], ["Bi", "2a", 0.4824, 0.3166, 0.4763], ["Co", "2a", 0.2569, 0.2424, 0.7479], ["Ru", "2a", 0.7648, 0.2426, 0.2545], ["O", "2a", 0.0512, 0.4414, 0.2407], ["O", "2a", 0.0944, 0.2307, 0.4972], ["O", "2a", 0.4685, 0.2843, 0.0123], ["O", "2a", 0.5127, 0.0542, 0.2928], ["O", "2a", 0.598, 0.4825, 0.7965], ["O", "2a", 0.9224, 0.0306, 0.7154]], "relaxed_in": "r²SCAN+U (U = 2.3 eV on Co)", "starting_structure": "a calculated one from the Alexandria database"}, "ground_state": {"method": "r²SCAN+U", "program": "dft", "energy_above_hull_meV_per_atom": 7, "magnetic_order": "antiferromagnetic"}, "notes_on_the_results": {"notes": ["In the calculated order, spins are opposed in 2/3 of the Co–Ru pairs at 3.90 Å and in 1/3 at 4.02 Å. The real crystal's pattern can be another.", "It isn't an altermagnet, since a translation takes one spin's atoms to the other's, which makes the two spins' bands the same at every k-point. Of the orders that were searched, the best altermagnet lies 7.1 meV per Co or Ru atom higher. That compares the best order of each sort on the structure and k-points of the search's rougher runs, and so leaves out what each gains by relaxing.", "The remaining notes are on the crystal's structure and ground state.", "The crystal has moments on Ru, which has no U, and in our tests on such compounds the gap in r²SCAN+U was typically a third of HSE06's."]}}